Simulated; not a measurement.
{"formula": "Sr2MnGeSe5", "space_group": "Cmc2_1", "property": "band gap", "method": {"name": "HSE06, without phonons or spin–orbit coupling", "program": "dft", "known_error": "In our tests HSE06 left no gap in two magnets that are measured to have one of about 1 eV or more."}, "notes": ["The calculation keeps the crystal's symmetry, so it could miss a gap that needs orbitals or charges to order, or atoms to pair.", "The remaining notes are on the crystal's structure and ground state.", "r²SCAN+rVV10 can give a metal moments that are too large, or that the real one lacks, and can choose the wrong order."], "caution": "The crystal's structure or ground state is in some doubt; see the notes after the results.", "structure": {"cell": {"a": 3.966, "b": 19.097, "c": 12.239}, "sites": [["Sr", "4a", 0, 0.1235, 0], ["Sr", "4a", 0, 0.1274, 0.3701], ["Mn", "4a", 0, 0.2224, 0.7218], ["Ge", "4a", 0, 0.4357, 0.1269], ["Se", "4a", 0, 0.0368, 0.7388], ["Se", "4a", 0, 0.2914, 0.3593], ["Se", "4a", 0, 0.3184, 0.069], ["Se", "4a", 0, 0.3525, 0.6865], ["Se", "4a", 0, 0.4954, 0.9603]], "relaxed_in": "r²SCAN+rVV10", "starting_structure": "a calculated one from the Alexandria database"}, "values": {"band_gap_eV": 0.0}, "ground_state": {"method": "r²SCAN+rVV10", "program": "dft", "energy_above_hull_meV_per_atom": 41, "band_gap_eV": 0.0, "magnetic_order": "antiferromagnetic", "kind_of_order_is_decided_in_this_method": false}, "notes_on_the_results": {"notes": ["The bands touch, cross or nearly do, so any gap is under 0.05 eV.", "The band edges aren't followed once the gap has closed, so how far the bands overlap or have crossed is unknown.", "The remaining notes are on the crystal's structure and ground state.", "The magnetic order is undecided, since the lowest states are too close to rank with confidence.", "The ground state's bands, in r²SCAN+rVV10, touch or overlap only slightly, and that functional can close a real gap."]}, "run_times": {"this_property": ["HSE06 single point with band energies, 2 runs (36 atoms, 6 k-points, bands at 11 k-points, spin-polarised): 4.1 to 5.0 min each on 32 vCPUs (AMD EPYC).", "PBEsol+U single point, 2 runs (36 atoms, 4 k-points, spin-polarised): 28 to 37 s each on 4 vCPUs (AMD EPYC).", "PBEsol+U search for the lowest filling of the orbitals (36 atoms, 4 k-points, spin-polarised, light settings): 80 s on 4 vCPUs (AMD EPYC).", "Together these used 5.0 vCPU-hours."]}}